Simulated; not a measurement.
{"formula": "In2VTe4", "space_group": "P-3m1", "property": "electric field gradients and quadrupole couplings", "method": {"name": "r²SCAN+rVV10", "program": "dft", "known_error": "In our tests on 74 crystals, none a known magnet or with a U, 83 quadrupole couplings lay typically 10% from the measured ones, but small ones can be far off, and in four salts with nearly degenerate d orbitals Fe's Mössbauer splittings were mostly 1.6 to 3 times too large."}, "notes": ["The gradients are for atoms at rest. Vzz is the tensor's principal value of largest size. A coupling is the size of eQVzz/h, for the isotope's tabulated quadrupole moment Q (Stone, IAEA, INDC(NDS)-0833, 2021). A site's number counts its element's sites in the structure's order.", "Spin–orbit coupling is left out, which can move the gradients at and beside In and Te. In our tests it moved some heavy elements' by next to nothing, and Bi's in Bi₂Se₃ by over half.", "The gradients are those of the magnetic state, whose order, uneven filling of the orbitals or slight distortion can give a site a gradient or an asymmetry that the structure's symmetry forbids. Where it makes a site's atoms differ, the largest is given. An NQR line leaves out the hyperfine field of that order, which would split it.", "The remaining notes are on the crystal's structure and ground state.", "Without a U, the gap in r²SCAN+rVV10 of a compound with moments on an open d shell can be several times too narrow.", "r²SCAN+rVV10 can choose the wrong magnetic order, or give one to a crystal that really has none."], "caution": "The crystal's structure or ground state is in some doubt; see the notes after the results.", "structure": {"cell": {"a": 4.322, "c": 14.255}, "sites": [["In", "2d", "1/3", "2/3", 0.2863], ["V", "1a", 0, 0, 0], ["Te", "2d", "1/3", "2/3", 0.0948], ["Te", "2d", "1/3", "2/3", 0.6187]], "relaxed_in": "r²SCAN+rVV10", "starting_structure": "a calculated one, made by putting other elements into a structure from the Materials Project or the Crystallography Open Database and relaxing it with the learned potential PET-OMat"}, "values": {"sites": {"In": {"Vzz_1e21_V_per_m2": -8.61, "asymmetry": 0.0, "Vzz_axis": "along c (towards a neighbouring Te)", "isotope": "115In", "quadrupole_coupling_size_MHz": 161, "highest_NQR_line_MHz": 26.8}, "V": {"Vzz_1e21_V_per_m2": 2.06, "asymmetry": 0.0, "isotope": "51V", "quadrupole_coupling_size_MHz": 2.59, "highest_NQR_line_MHz": 0.555}, "Te1": {"Vzz_1e21_V_per_m2": 41.9, "asymmetry": 0.0}, "Te2": {"Vzz_1e21_V_per_m2": -13.4, "asymmetry": 0.0}}}, "ground_state": {"method": "r²SCAN+rVV10", "program": "dft", "energy_above_hull_meV_per_atom": 0, "magnetic_order": "antiferromagnetic", "kind_of_order_is_decided_in_this_method": false}, "notes_on_the_results": {"notes": ["By Löwdin's projections, In's p orbital along the axis of Vzz holds 0.63 electrons, and the two across it 0.55 each on average. These counts move charge from anions to cations, so they compare only between sites with like neighbours, and to about 0.03 electron. In our tests an imbalance of under 0.2 electron followed the gradient poorly.", "The remaining notes are on the crystal's structure and ground state.", "The magnetic order is undecided, since the lowest states are too close to rank with confidence.", "The gap depends on the order: in r²SCAN+rVV10 and on the same k-points, another state, with a net moment of 3.0 μB per formula unit, has a gap that is 0.20 eV narrower."]}, "run_times": {"this_property": ["r²SCAN+rVV10 single point with electric field gradients (14 atoms, 144 k-points, spin-polarised): 25 s on 16 vCPUs (AMD EPYC).", "r²SCAN+rVV10 single point (14 atoms, 144 k-points, spin-polarised): 28 s on 16 vCPUs (AMD EPYC).", "Together these used 14 vCPU-minutes."]}}